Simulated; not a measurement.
{"property": "XPS core-level shifts at a defect", "host": "α-Al₂O₃", "formula": "Al2O3", "space_group": "R-3c", "defect": "Hf on a site of Al next to Si on a site of Al", "symbol": "Hf_Al–Si_Al(0)", "charge": 0, "series": ["Core-level shifts of Si in α-Al₂O₃", "Core-level shifts of Hf in α-Al₂O₃", "Core-level shifts of the host's atoms around a guest on a site of Al next to Si on a site of Al in α-Al₂O₃"], "method": "Every value is calculated by DFT, and not measured, in the plane-wave PAW program VASP 6.6.1. The cell has 190 sites, on a lattice from r²SCAN in our DFT code, with one mean-value k-point, a cutoff of 410 eV and the PAW files Al_GW, Hf_sv_GW, O and Si_GW. The start is the lowest state of this charge in an earlier search of many sites, shapes and spins, in r²SCAN and HSE06. Its relaxation is in the meta-GGA r²SCAN, as a closed shell. That state's bonds, charges and core levels are used to choose at most three atoms, within 5.5 Å of the defect. On that structure, r²SCAN, the screened hybrid HSE06 and the GGA PBEsol give each one's binding energy as the difference of two total energies (ΔSCF), without and with a whole core hole. Its electron leaves the cell, the valence electrons relax, and the atoms and the other core electrons are held. The hole has no spin, and there is no spin–orbit coupling. Such an energy holds a constant of the PAW file, so only its shift is given, from a reference in the same supercell. Our own code aligns each cell with the perfect one by its far atoms' core levels, and takes out the potential of a charged defect's images, as Kumagai and Oba's point charges (Phys. Rev. B 89, 195205) in the crystal's calculated static permittivity. Bader charges are from critic2, with the smooth valence density summed in the whole density's basins, so they can differ from all-electron ones. The warm-ups start from neutral atoms' density, which in a charged cell draws a harmless warning from VASP's mixer (BRMIX).", "definitions": "A positive shift is to a higher binding energy. It's that between two peaks of one sample, with one Fermi level, in the limit of few defects. A defect that moves the Fermi level also moves all the peaks together, which isn't counted. A charged defect's own potential is counted, with no screening by free carriers or by a nearby defect of the other sign. The initial-state part is from the Kohn–Sham core level in the ground state, and the screening part is the rest, which is negative where the electrons screen the hole better than at the reference. The final state is the one that an SCF with a closed shell reached, and there are no satellites, widths or intensities. Few atoms lie beside a dilute defect, so a shift doesn't show that its peak could be seen. A small v is a vacancy.", "lab_check": "This method missed its lab check, whose mark was a mean miss of 25%. On 36 shifts of a host's atom with one or two known bonds changed, r²SCAN's mean miss was 0.63 eV, or 56% of the measured shifts' mean size (59% in HSE06 and 52% in PBEsol). Of the 34 that were measured at 0.3 eV or more, it gave 33 the right sign and 1 almost no shift, but it gave the smaller shift of Si–H in silicon the wrong sign. All are lines of O, C, Si, Ge or As, so no metal's line was checked, and none was measured at a lone defect in a bulk crystal. They are of the same bond at a surface, at an interface or in a film, where its strain, screening and charge differ. Our shift was too large in 13 of the 14 where our defect was charged (mostly O–H), and too small in 15 of the 22 where it was neutral. On 6 shifts between two forms of a guest, mostly in heavily doped or implanted samples, r²SCAN's mean miss was 2.55 eV (89%), with every sign right. Most of that miss is from two shifts in SiO₂ between forms of opposite charge, which it made about 2.5 times too large.", "known_error": "In our tests in r²SCAN, a cell about twice as large moved 35 shifts at 16 charged defects by a mean 0.02 eV (1.5% of their mean size) and at most 0.08, and 12 shifts at 6 neutral ones by a mean 0.04 eV (6%) and at most 0.15, at a deep defect in silicon. A cutoff of 600 eV with harder PAW files for the light elements moved 20 shifts by a mean 0.01 eV (0.7%). Like atoms' core levels in the perfect cells differ by up to 0.04 eV, and mostly by under 0.01, so a shift of under 0.1 eV means little. Searching 61 defects again, with three times the random moves, found a lower state at 7 of their 183 stable charges (4%).", "notes": ["In our tests on a few gas molecules, the frozen core of this PAW file for Si made Si 2p shifts about 10% larger than all-electron ΔSCF's in PySCF with bonds to F or Cl, and about 20% with bonds to O.", "In our tests on a few gas molecules, this PAW file for Hf, with its frozen core, made Hf 4f shifts from the HfO₂ molecule's line about 0.3 eV (19%) larger than all-electron ΔSCF's in PySCF."], "lines": [{"line": "Si 2p", "atom": "Si1", "which": "the defect's own Si", "neighbours_in_r²SCAN": "3 O at 1.72 Å", "Bader_charge_in_r²SCAN_e": 2.0, "against": "the line of Si_Al(+1) in the same crystal", "shift_eV": {"r²SCAN": -3.07, "HSE06": -3.0, "PBEsol": -2.81}, "agreement_between_methods": "The three methods agree on the sign. They span 0.26 eV, or 9% of their mean size.", "parts_in_r²SCAN_eV": {"initial_state": -2.89, "screening": -0.18}, "alignment_and_images_included_in_r²SCAN_eV": -0.25, "reference_sites_in_r²SCAN": [{"neighbours": "6 O at 1.76 to 1.87 Å", "Bader_charge_e": 3.21}]}, {"line": "Hf 4f", "atom": "Hf2", "which": "the defect's own Hf", "neighbours_in_r²SCAN": "6 O at 2.02 to 2.17 Å and 1 Si at 2.52 Å", "Bader_charge_in_r²SCAN_e": 2.39, "against": "the line of Hf_Al(+1) in the same crystal", "shift_eV": {"r²SCAN": -2.29, "HSE06": -2.31, "PBEsol": -2.11}, "agreement_between_methods": "The three methods agree on the sign. They span 0.20 eV, or 9% of their mean size.", "parts_in_r²SCAN_eV": {"initial_state": -2.0, "screening": -0.29}, "alignment_and_images_included_in_r²SCAN_eV": -0.33, "reference_sites_in_r²SCAN": [{"neighbours": "6 O at 1.97 to 2.12 Å", "Bader_charge_e": 2.6}]}, {"line": "O 1s", "atom": "O5", "which": "the O whose bonds the defect changes most, or one of several such, which is on or near a site of its own, 1.7 Å from the nearest part of the defect", "neighbours_in_r²SCAN": "1 Si at 1.72 Å and 3 Al at 1.89 to 2.13 Å", "Bader_charge_in_r²SCAN_e": -1.68, "against": "the line of O in the perfect crystal", "shift_eV": {"r²SCAN": 0.59, "HSE06": 0.59, "PBEsol": 0.53}, "agreement_between_methods": "The three methods agree on the sign. They span 0.06 eV, or 11% of their mean size.", "parts_in_r²SCAN_eV": {"initial_state": 0.87, "screening": -0.28}, "alignment_and_images_included_in_r²SCAN_eV": 0.1, "reference_sites_in_r²SCAN": [{"neighbours": "4 Al at 1.86 to 1.97 Å", "Bader_charge_e": -1.67}]}], "structure_in_r²SCAN": {"shape": "One Si lies on a 6-fold site of Al, with 3 O at 1.72 Å. One Hf lies 0.41 Å from a 6-fold site of Al, with 6 O at 2.02 to 2.17 Å and 1 Si at 2.52 Å. Those two atoms are 2.52 Å apart.", "largest_force_eV_per_Å": 0.02, "triplet_above_the_closed_shell_at_this_structure_and_k_point_eV": 3.18, "nearest_and_most_shifted_atoms": {"columns": "atom, x, y and z (Å from the defect's middle), Bader charge (e), and initial-state shift (eV; Al 2p, Hf 4f, O 1s and Si 2p) from its own site in the perfect crystal, or for one of the defect's own atoms from its reference", "rows": ["Si1 0.000 0.000 1.262 +2.00 -2.89", "Hf2 0.000 0.000 -1.262 +2.39 -2.00", "O3 -0.886 -1.333 1.897 -1.68 +0.87", "O4 -0.712 1.434 1.897 -1.68 +0.87", "O5 1.598 -0.101 1.897 -1.68 +0.87", "O6 0.958 -1.604 -0.482 -1.52 -0.77", "O7 -1.869 -0.028 -0.483 -1.52 -0.78", "O8 0.911 1.632 -0.483 -1.52 -0.77", "O9 -1.005 1.454 -2.522 -1.60 -0.33", "O10 -0.757 -1.598 -2.522 -1.60 -0.33", "O11 1.762 0.144 -2.522 -1.60 -0.33", "Al12 2.500 1.454 -1.242 +2.50 -0.34", "Al13 0.009 -2.892 -1.242 +2.50 -0.34", "Al14 -2.510 1.438 -1.242 +2.50 -0.34", "Al15 -2.474 -1.384 0.472 +2.51 -0.01", "Al16 0.039 2.835 0.472 +2.51 -0.01"]}, "references": {"Hf_Al(+1)": "One Hf lies on a 6-fold site of Al, with 6 O at 1.97 to 2.12 Å.", "Si_Al(+1)": "One Si lies on a 6-fold site of Al, with 6 O at 1.76 to 1.87 Å."}, "primitive_cell_Å": ["-4.7596 0.0000 0.0000", "2.3798 -4.1219 0.0000", "-2.3798 1.3740 4.3321"], "supercell_matrix": [[-2, -3, -1], [0, 2, -1], [3, 0, -1]], "nearest_image_Å": 12.7}, "run_times": ["r²SCAN relaxation in VASP, with core levels and a triplet's single point, 3 runs (190 atoms): 410 to 667 s each on 16 vCPUs (AMD EPYC).", "r²SCAN relaxation of the perfect cell in VASP, with core levels and Bader charges (190 atoms): 284 s on 16 vCPUs (AMD EPYC).", "r²SCAN single point in VASP, and its Bader charges in critic2, 4 runs (190 atoms): 207 to 268 s each on 16 vCPUs (AMD EPYC).", "r²SCAN single points without a core hole and with each, in VASP, from a semilocal warm-up, 4 runs (190 atoms): 301 to 715 s each on 16 vCPUs (AMD EPYC, Intel Xeon).", "HSE06 single point without a core hole, in VASP, from a semilocal warm-up, 4 runs (190 atoms): 961 to 1,500 s each on 16 vCPUs (AMD EPYC).", "HSE06 single point with a core hole, in VASP, from a semilocal warm-up, 6 runs (190 atoms): 998 to 1,526 s each on 16 vCPUs (AMD EPYC, Intel Xeon).", "PBEsol single points without a core hole and with each, in VASP, from a semilocal warm-up, 4 runs (190 atoms): 247 to 437 s each on 16 vCPUs (AMD EPYC).", "PBEsol single point without a core hole, in VASP, from a semilocal warm-up (190 atoms): 63 s on 16 vCPUs (Intel Xeon)."]}